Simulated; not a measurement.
{"formula": "ScAsO4", "space_group": "I4_1/amd", "property": "point defect", "of": {"defect": "As vacancy"}, "method": {"name": "HSE06 supercell at one k-point, with the atoms held where r²SCAN left them after a search in PBEsol, and corrected for its size", "program": "VASP 6.6.1, with our DFT code for the band gap and the permittivities, and pydefect 0.10.1 for the correction", "known_error": "This sort of defect wasn't checked systematically, but donors' levels deeper than 0.1 eV were 0.3 eV from measured ones on average, and anion vacancies' 0.5 eV."}, "notes": ["Charges from +3 to −5 were calculated, in a supercell of 72 atoms whose images lie 9.5 Å apart. There, at one mean-value k-point, away from Γ, VASP relaxed 69 defect structures with PBEsol, and then, with r²SCAN, the best at each charge that the defect held. A relaxation stops, often at its first step in the second functional, once it is predicted to gain under 4 meV more in the first or 8 meV in the second, and that gain is counted. One that runs out of steps may have up to 50 meV left. The size correction (after Kumagai and Oba) uses a static permittivity of 11.9 to 14.4 by axis.", "Each charge's spin was chosen at a k-point that splits degenerate levels, and in PBEsol unless another came close there, so a higher one may be the true one. Only the nearest neighbours are listed, so longer bonds may be left out.", "The remaining notes are on the crystal's structure and ground state.", "The gap in r²SCAN is typically 20 to 30% too narrow, by our tests."], "caution": "Some of these results are doubtful; see the notes after them.", "values": {"host_band_gap_eV": 6.0, "stable_charges": null, "transition_levels": [{"charges": "+3/+2", "above_valence_band_eV": null, "below_conduction_band_eV": null}, {"charges": "+2/+1", "above_valence_band_eV": null, "below_conduction_band_eV": null}, {"charges": "+1/-1", "above_valence_band_eV": null, "below_conduction_band_eV": null}, {"charges": "-1/-5", "above_valence_band_eV": null, "below_conduction_band_eV": null}]}, "structure": {"origin_choice": 2, "cell": {"a": 6.725, "c": 6.119}, "sites": [["Sc", "4a", 0, 0.75, 0.125], ["As", "4b", 0, 0.25, 0.375], ["O", "16h", 0, 0.0631, 0.1918]], "relaxed_in": "r²SCAN", "starting_structure": "a calculated one from the Materials Project"}, "ground_state": {"method": "r²SCAN", "program": "our DFT code", "energy_above_hull_meV_per_atom": 0, "magnetic_order": "none"}, "notes_on_the_results": {"notes": ["VASP then ran HSE06 on nine of the defect's structures and on the perfect cell, with the atoms held. Those are the states that were stable in r²SCAN or might become so, and the hybrid hasn't tested any other charge. The valence-band top is the perfect cell's highest level, moved by r²SCAN's step from its k-point to the true top, and the gap of 6.0 eV is HSE06's by our DFT code.", "As the Fermi level rises through the gap, the defect's charge seems to go from +3 to +2, then +1, then −1, then −5. (+3/+2) isn't settled, and came out 0.41 eV above the valence-band top and 5.59 eV below the conduction-band bottom. (+2/+1) isn't settled, and came out 1.64 eV above the valence-band top and 4.36 eV below the conduction-band bottom. (+1/−1) isn't settled, and came out 2.97 eV above the valence-band top and 3.03 eV below the conduction-band bottom. It takes more than one electron at once, but there the charge 0 lies 0.02 eV higher, so near that a negative U isn't shown. (−1/−5) isn't settled: at a charge of −3, a further hole may well be held like the one before it, but this method can't show by how much. The charge of −1 may not be stable at all, since the state at a charge of −3 may lie lower.", "Counting from the valence-band top, the study from r²SCAN's energies, in the same gap, has (+3/+2) at 0.86 eV; (+2/+1) at 2.00 eV; (+1/0) at 2.62 eV; (0/−1) at 2.92 eV; (−1/−5) unsettled at 3.27 eV. Not all of that study's levels are settled.", "At a charge of −5, one As atom nearby moves 1.8 Å, to lie between two empty sites, and then has 6 O at 1.81 to 1.86 Å. At a charge of −1, one O atom nearby moves 1.7 Å, into the empty site, and then has 2 O at 1.40 to 1.51 Å. At a charge of +1, with two unpaired electrons and 96% of the atoms' spin on four O, its 4 nearest O (at first 1.68 Å away) move about 0.3 Å inwards, and 4 atoms have between them formed 2 O–O bonds of 1.33 Å. At a charge of +2, with one unpaired electron and 96% of the atoms' spin on four O, one O atom nearby moves 1.5 Å, into the empty site, and then has 1 O at 1.29 Å, while one other O atom moves 1.5 Å, and 4 atoms have between them formed 2 O–O bonds of 1.29 Å. At a charge of +3, one O atom nearby moves 1.8 Å, into the empty site, and then has 1 O at 1.24 Å, while one other O atom moves 1.6 Å, and 4 atoms have between them formed 2 O–O bonds of 1.24 Å.", "At a charge of 0, HSE06 leaves a force of 1.8 eV/Å, net of any in the perfect cell, on an atom of a localised state that misses being stable by 0.02 eV, so that state might gain up to some tenths of an eV by relaxing.", "At a charge of +3 and +1 at least one starting structure didn't settle, or rearranged the whole cell, and is left out. At a charge of −3 or above, the vacancy's holes can bond the anions around it in many ways. So further starting structures brought those anions together, or moved one towards the empty site. The most promising new structures, if any, were also relaxed in r²SCAN, and count where it finds them clearly lower. A still lower one isn't ruled out. At a charge of −5 the correction for the cell's size is 4.2 eV. It takes the charge as a point, and hasn't been tested here at so high a charge, so what rests on that state is less sure than usual.", "These further numbers aren't settled. By HSE06's own states, at +3, +2, +1, 0, −1, −2, −4 and −5, (−1/−5) lies 2.59 eV below the conduction-band bottom.", "HSE06 often makes so wide a gap too narrow, by a few tenths of an eV or, in the widest, by over 2 eV, so levels may lie further from one edge or both than is given, and one just inside the true gap may be missed."]}, "run_times": {"this_property": ["Our DFT code, r²SCAN single point (12 atoms, 4×4×4 k-mesh): 9 s on 4 vCPUs (Intel Xeon Platinum 8488C).", "Our DFT code, HSE06 single point with band energies (12 atoms, 32 k-points, bands at 1 k-point): 15 s on 16 vCPUs (AMD EPYC).", "Our DFT code, r²SCAN single point with band energies (12 atoms, 5×5×5 k-mesh, bands at 4 k-points): 7 s on 4 vCPUs (AMD EPYC).", "Our DFT code, r²SCAN DFPT Γ-point phonons, permittivity and Born charges with their ground state (12 atoms, 4×4×4 k-mesh, further k-points of its own for the field's response): 42 s on 4 vCPUs (Intel Xeon 6975P-C).", "pydefect, finite-size charge corrections, 95 runs: 1 to 5 s each on 4 vCPUs, summing to 4.5 min.", "Its runs, timed or not, include those on the perfect crystal, and the semilocal search for the defect's structures."]}}